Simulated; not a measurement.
{"film": "Ru", "face": "Ru(10-11)", "precursor": "Ru(C6H6)(chd)", "co_reactants": ["N2H4"], "abbreviations": {"chd": "1,3-cyclohexadiene, C6H8", "C6H6": "benzene, C6H6"}, "about": "A calculated cycle of thermal atomic layer deposition (ALD), in growth on one face of the film itself, so it says nothing of nucleation on another material. Its values are calculated, and use a measurement only where they say so. The precursor and the process may never have been tried, and volatility wasn't calculated. * marks an adsorbed species, (g) a gas and (s) a solid. Formulas show which atoms are joined, and no multiple bonds.", "caveat": "In rev-vdW-DF2's tests of this slab with Cl, CO and an adatom, a finer k-mesh than the energies' moved an energy of adsorption by up to 0.02 eV (1.0%), a wider cell (where the site was the same) by 0.008 eV (0.4%), and more held layers by 0.09 eV (4.8%), where the percentages are of those energies' mean size.", "series": ["Thermal ALD on Ru(10-11) with N2H4, in which the metal's precursor changes", "Thermal ALD on Ru(10-11) from Ru(C6H6)(chd), in which the co-reactant changes", "Thermal ALD from Ru(C6H6)(chd) and N2H4, in which the film or its face changes"], "conditions": "Ru(C6H6)(chd) at 10 Pa for 2 s, then N2H4 at 100 Pa for 10 s, each followed by 5 s in vacuum.", "method": {"slab": "The slab was cut from the crystal at rev-vdW-DF2's lattice (a = 2.711, c = 4.276 Å), and is 6.5 Å thick, with its lowest 50% of atoms held. In rev-vdW-DF2 its surface energy is 10% above that of the lowest face that was tried, (0001).", "dft": "Plane-wave PAW DFT in our DFT code. Each adsorbed fragment and each step was calculated alone on a slab about 11 to 14 Å wide. Learned potentials proposed poses and paths, and rev-vdW-DF2 gave the structures and the adsorbates' harmonic vibrations. r²SCAN+rVV10, optB88-vdW and RPBE are single points on those. optB88-vdW is close kin to rev-vdW-DF2, so their agreement shows little. RPBE has no dispersion, and can leave a molecule unbound on those structures, which acts as a false barrier to its landing, so its kinetics means little for bulky precursors.", "network": "The steps were listed by rule: the loss of each ligand, the scissions of small fragments, chosen transfers of H and of ligands, and the ways to volatile products. A step outside that list may be faster. A metal complex or silane that any of our cycles doses is taken only in the pose in which it lands, even where a step makes it on the face. Some have a form that is lower by 0.2 to about 2 eV, so such a step can be far too slow. A larger ligand breaks down only by the one or two routes that a rough search with the learned potential PET-MAD found easiest, and takes H in one order. That choice matters: for one Ru precursor, adding other cycles' carbon fragments cut the growth 7 to 600 times, and the precursor's own deposition thousands of times.", "rates": "Harmonic transition-state theory, on the adsorbates' own modes less a saddle's lowest, with those under 50 cm⁻¹ raised to that, and ideal gases with their full entropy. There's no tunnelling, and equivalent paths count once. Diffusion and a molecule's landing in its adsorbed state are assumed to have no barrier. An atom joins or leaves a solid, with no barrier, as a bare adatom. On a flat face a lone one usually lies well above the solid, so the last ligand may leave more easily at a real step or island. A metal atom can also do so with one of the face's O, as at a kink, and in a further run with one halogen. Either can give etching, which may or may not be real. Where DFT's layers of a compound film's own elements, or of Al or Zn, gather into islands, atoms also pass straight between those and the solids, which can speed etching as well as growth, though a step's values are a lone adatom's. Other atoms first have to leave theirs.", "simulation": "Our own mean-field rate equations, with 15 sites a nm² and nothing fitted to measurements, ran from the clean face for up to 100 cycles. Residues can go on building up for thousands, so even a growth that isn't marked as still changing may later fall, or stop. By-products never return, one with a metal, Si or B but no C or H leaves no faster than its vapour pressure in that functional allows (where it isn't also a reactant, and the calculated solids and 100 Pa of O2 can make it up; RPBE's is often many powers of ten above the others', and can give false etching), and the face keeps its structure. In a cycle, residues stay on top and block the face, and a solid that their chemical potentials favour is only noted. The precursor was also run by itself, on the steps that all its cycles on this face share, and once more with its metal's carbides, nitrides, oxides and phosphides free to grow and one atomic layer of the film within reach. Any carbon of its own can also become graphite, with no barrier, in a third such run, and in no other. In those three its own O, and its N except on a nitride, are crowded as its other fragments are. No other solid has a surface of its own, so the model can miss the growth of an oxide that ends a real window. The cycles ended sooner only where they repeated exactly, or were very slow to integrate. Any others are marked as still changing if their deposit varied by over 5% plus 0.005 atoms a nm² in the last 30, unless they swing. A swing's mean can depend on the time steps. Bare foreign adatoms that are under 1e-20 a site name no solid, unless the face also holds islands of them, or bare carbon chains.", "crowding": "A fragment's binding weakens as in DFT's layers of it, or of one with the same two or more atoms other than H, and steeply beyond the densest, which a small cell can make too sharp for a large ligand. Any other, and NH3, is raised by the layer's spreading pressure times its van der Waals footprint, and if it's volatile by at most its binding. Any attraction in DFT's layers is left out, unless single atoms gather into islands. A gas with a calculated vapour pressure counts as volatile above 1e-4 Pa, a sharp switch that can itself start or stop the growth. Only this cycle's own layers lend their curves, so another cycle on this face may crowd the same fragment differently. A molecule that may lie on top of the layer takes almost no room, so one that evaporates slowly can pile up past a layer. A metal complex's saddle is raised as its reactants are, and any other by the mean of its two sides. There are no hydrogen bonds between unlike species, so NH3 and H2O are hindered too much. In 5678 of our rev-vdW-DF2 calculations of a fragment or a saddle in a layer of another, made after this rule was chosen, the mean rise was 0.52 eV, and 0.80 eV by this rule, whose mean error was 0.50 eV (77% of the rises' mean size). 40% of those layers were of O, CO, Cl or F, and 75% on pure metals. A full layer can jam, since a step's products need their whole size in it, which can give a false lack of growth. Growth can be very sensitive to those sizes: making one residue 7% smaller cut one cycle's a hundredfold, and giving fragments that differ only in H their own sizes, in place of one, moved some onsets by over 200 K, in several functionals alike. The model also assumes that H crowds only H, that bare metal atoms crowd only each other, that a co-reactant's own O, N, halogen, Si, B, Al or Zn species crowd only each other (but for O beside a halide or oxide precursor), and that all the rest crowd each other. In DFT's layers those groups do crowd each other. The assumption stands in for a real layer's defects and for reactions on top of it, so the groups' amounts can add up to more than a real face holds. One further run has a single group. Where a layer was calculated in two cells, and its lone fragment binds more strongly in the wider one than in the narrower, that gain is left out, as is any smaller repulsion."}, "checks_against_measurements": ["This model missed our pass mark against published processes (70% of each outcome right, and temperatures within 50 K, better than guessing their median and 75% in order). So did an earlier version, whose cases guided its changes. It ran at its own doses, on flat faces, and is fitted to no case, but wasn't built blind to any. Growth counted, self-limited or not, at any temperature that the paper tried, unless one foreign solid stayed favoured. The figures are rev-vdW-DF2's. Its new cases are too few for a pass. Of 6 processes that grew the metal, it grew it in 3, but all of those are just old cases with one more dose. In 6 that grew an oxide or a nitride, it grew no metal, but nothing else either. For 7 precursors, its temperatures of decomposition were a mean 219 K from the published ones (42% of the absolute temperature; +162 K with its sign), or 120 K (23%; +40 K) if their carbon can become graphite, against 85 K for guessing their median. Many of the published ones are only upper bounds, and one is disputed. On the old cases, which are no test of the changes, it grew the metal in 19 of the 24 that did (RPBE in 4, and rev-vdW-DF2 in 2 if every adsorbate crowds every other), and wrongly in 3 of the 11 that didn't. It was off by 78 K (16%; +58 K) in 18 lowest reported temperatures of growth, against 47 K for guessing, and by 267 K (50%; +255 K) in 8 of decomposition, or 126 K (24%; +37 K) with graphite, against 86 K. Temperatures outside 50 to 650 °C count as those ends, and without graphite 9 of the 15 precursors didn't decompose below 650 °C. Most of the processes that grew the metal burn the ligands of Ru, Rh or Ir, and none confirms the model's growth from a chloride, or of a silicide or an aluminide.", "The model also missed our pass mark on published processes for Co, Cu, Ni, Pt, W and four nitrides, with no silicide or aluminide among them. They were listed beforehand, but the model was then changed after runs on closely related cycles, and a few weren't calculated. In rev-vdW-DF2 it grew the metal in 13 of 15 that did (7 if every adsorbate crowds every other, and 4 in RPBE), though two of those were only a Cu precursor's own decomposition. The count stayed at 13 until more of nitrogen's steps were added, which made it 14, but that came after these results had been seen, so the gain is no test. It grew the metal in just 2 of 12 more that had been set aside as poorer tests. It grew a conducting nitride in 2 of 10 that did, and only from 450 °C. Of 28 that gave an oxide, another nitride or nothing, it wrongly grew the conductor in 11 (4 with that crowding), and nothing in 14. With O₂ or O₃ as the only co-reactant, all 12 processes of Co, Cu, Ni and W really gave oxides, but it gave the metal in 7. It was off by a mean 122 K (23% of the absolute temperature; +89 K with its sign) in 11 lowest reported temperatures of growth, most of all on the nitrides, against 79 K for guessing their median. In 11 temperatures of decomposition, many only bounds and none on Cu or Ni, it was off by 264 K (51%; +264 K), or 135 K (26%; +84 K) with graphite, against 66 K. Those figures count as 650 °C the 2 that didn't grow below that, and the 7 that didn't decompose (1 with graphite).", "Against the tabulated enthalpies of 26 whole reactions of 12 precursors (halides, carbonyls and RuO₄), for each molecule of precursor, the mean absolute error was 1.57 eV (47% of the mean size) in rev-vdW-DF2, 1.59 (47%) in r²SCAN+rVV10, 1.94 (57%) in optB88-vdW and 1.76 (52%) in RPBE. Every one was too far uphill in every method, so the methods' spread doesn't show this error. VASP repeated three of them in all but RPBE, and was a further 0.05 to 0.36 eV uphill (2% to 13% of the error). In rev-vdW-DF2, 93 differences between them of over 0.3 eV (5.1 on average) were 15% off, and 95% had the right sign. So rev-vdW-DF2 missed our pass mark (0.5 eV and 15%). For 3 that burn two precursors' ligands, the mean absolute error was 5.53 eV (8.9% of the mean size) in rev-vdW-DF2, 4.46 (7.1%) in r²SCAN+rVV10, 5.67 (9.1%) in optB88-vdW and 4.88 (7.8%) in RPBE. So rev-vdW-DF2 missed our pass mark (the same).", "Against 15 barriers of small molecules on Ru, Rh, Ir and NiAl, derived from measurements (three are those of functionals that match molecular beams, one of them RPBE), the mean absolute error was 0.41 eV (46% of the mean size) in rev-vdW-DF2, 0.50 (55%) in r²SCAN+rVV10, 0.35 (39%) in optB88-vdW and 0.16 (18%) in RPBE. On average rev-vdW-DF2 put the 7 from the gas 0.56 eV (77%) too low, the 5 splittings on the surface 0.29 eV (31%) too low and the 3 recombinations 0.28 eV (22%) too high. In rev-vdW-DF2, 29 differences between them of over 0.2 eV (0.87 on average) were 58% off, and 86% had the right sign. So rev-vdW-DF2 missed our pass mark (0.2 eV and 25%, with differences under 50% off and 85% right in sign). RPBE met it. Trends between faces are barely tested. No measured case had a halogen, a precursor or a large ligand, or was on Mo or a silicide.", "Against 9 binding energies of H, O and small molecules on Ru, Rh and Ir, derived from measurements, the mean absolute error was 0.33 eV (29% of the mean size) in rev-vdW-DF2, 0.49 (43%) in r²SCAN+rVV10, 0.33 (29%) in optB88-vdW and 0.29 (25%) in RPBE. In rev-vdW-DF2, all of them were too strong. RPBE's error is mostly that of NH₃ and two alkanes, which it binds too weakly or not at all. In rev-vdW-DF2, 7 differences between them of over 0.2 eV (0.61 on average) were 25% off, and 100% had the right sign. So rev-vdW-DF2 missed our pass mark (0.2 eV and 25%, with differences under 50% off and 85% right in sign). Trends between faces are barely tested. No measured case had a halogen, a precursor or a large ligand, or was on Mo or a compound."], "this_network": {"fragments": 69, "steps": {"with a saddle": 91, "with an estimated top": 3}, "layers": 13}, "how_steps_are_given": "Each functional's list is the reaction energy and the barrier (electronic, in eV), and log10 of the rate constant per second at 200, 300 and 400 °C. All are for the bare face, and count from reactants that lie apart, so crowding changes them. A rate is the constant times each reactant's coverage, and a landing's is for one site at its dose's pressure. The bonds and the prefactor are rev-vdW-DF2's, and the prefactor goes with the electronic barrier at 300 °C. The lists of fastest steps rank only scissions, chosen transfers and desorption, and not additions or most other reverse steps, which may be faster.", "cycle": {"simulation": "rev-vdW-DF2's at 375 °C", "outcome": "self-limited growth", "its last cycle's balance for each Ru atom, to two figures, without traces but with side reactions, which an endless supply of gas can make huge": "Ru(C6H6)(chd)(g) + 12000 N2H4(g) → Ru(s) + 0.69 C6H6(g) + 7.8 HCN(g) + 24000 H2(g) + 12000 N2(g)", "route": "One closed route along that cycle's net flows, for one unit of Ru. Others run beside it, so its net reaction needn't be the balance.", "net": {"reaction": "Ru(C6H6)(chd)(g) + 6 N2H4(g) → Ru(s) + 12 HCN(g) + 13 H2(g)", "electronic energy, and free energy at 200, 300 and 400 °C with each gas at 1 bar, in eV": {"rev-vdW-DF2": [13.39, -2.51, -5.07, -7.66], "r²SCAN+rVV10": [15.31, -0.59, -3.15, -5.74], "optB88-vdW": [12.13, -3.77, -6.32, -8.92], "RPBE": [11.0, -4.9, -7.45, -10.05]}, "agreement": "The functionals agree on the sign at 300 °C, where they differ by up to 4.30 eV, or 78% of its mean size.", "by_other_methods": {"about": "Enthalpy at 298 K, partly from measurement. The gases and the solid's free atoms are in each method, in Gaussians, with rev-vdW-DF2's vibrations. The atoms condense by their elements' measured enthalpies of sublimation (CRC Handbook, 2000), and a compound forms from its elements in rev-vdW-DF2. It has no spin–orbit coupling, whose lowering of a heavy atom would put deposition further downhill. No rate or simulation uses it. Against the tabulated enthalpies of 12 reductions of gaseous halides and oxides by H₂, the mean absolute error was 0.46 eV (20% of the mean size) in ωB97M-V, 0.55 (23%) in ωB97M(2) and 0.35 (15%) in CCSD(T). So ωB97M-V missed our pass mark (0.5 eV and 15%). On the 26 reactions by which the slabs' methods were checked, the mean absolute error was 0.72 eV (21% of the mean size) in ωB97M-V, 0.85 (25%) in ωB97M(2) and 0.32 (9.4%) in CCSD(T). On the 3 that burn ligands, the mean absolute error was 1.68 eV (2.7% of the mean size) in ωB97M-V, 1.68 (2.7%) in ωB97M(2) and 0.32 (2.1%) in CCSD(T) (on the 1 that gave a value). No scored case had Rh or Ir.", "enthalpy_at_25_°C_eV": {"CCSD(T)": 7.65, "ωB97M-V": 8.99, "ωB97M(2)": 8.7}}}, "doses": [{"dose": "Ru(C6H6)(chd)", "sum": "Ru(C6H6)(chd)(g) → Ru(s) + 3 CCHCHC* + 4 H2(g)", "steps": [{"step": "Ru(C6H6)(chd)(g) → Ru(C6H6)(chd)*", "rev-vdW-DF2": [-1.96, 0.0, 3.7, 3.7, 3.6], "r²SCAN+rVV10": [-2.35, 0.0, 3.7, 3.7, 3.6], "optB88-vdW": [-1.88, 0.0, 3.7, 3.7, 3.6], "RPBE": [-0.14, 0.0, -0.2, -0.3, -0.4]}, {"step": "Ru(C6H6)(chd)* → Ru(cyclo[CCHCHCHCHCH])(chd)* + H*", "rev-vdW-DF2": [-3.16, 0.55, 9.6, 10.3, 10.8], "r²SCAN+rVV10": [-3.43, 0.55, 9.6, 10.3, 10.9], "optB88-vdW": [-3.02, 0.7, 8.1, 9.1, 9.8], "RPBE": [-2.12, 0.9, 5.9, 7.2, 8.2], "bonds_at_the_saddle": "C–H 1.58 Å", "log10_prefactor": 15.2}, {"step": "Ru(cyclo[CCHCHCHCHCH])(chd)* → Ru(chd)* + cyclo[CCHCHCHCHCH]*", "rev-vdW-DF2": [-0.2, 0.66, 6.4, 7.6, 8.4], "r²SCAN+rVV10": [-0.26, 0.72, 5.7, 7.0, 8.0], "optB88-vdW": [-0.17, 0.65, 6.5, 7.7, 8.6], "RPBE": [-0.03, 0.63, 6.7, 7.9, 8.7], "bonds_at_the_saddle": "Ru–C 2.44 Å", "log10_prefactor": 13.4}, {"step": "Ru(chd)* → Ru(cyclo[CH2CHCHCHCHCH])* + H*", "rev-vdW-DF2": [-0.67, 8.3, 9.2, 9.9], "r²SCAN+rVV10": [-0.79, 0.66, 7.3, 8.4, 9.2], "optB88-vdW": [-0.51, 0.62, 7.7, 8.8, 9.5], "RPBE": [-0.35, 0.26, 11.5, 11.9, 12.2], "bonds_at_the_saddle": "C–H 1.48 Å", "log10_prefactor": 14.2}, {"step": "Ru(cyclo[CH2CHCHCHCHCH])* → Ru* + cyclo[CH2CHCHCHCHCH]*", "rev-vdW-DF2": [-0.18, 0.59, 6.9, 7.9, 8.7], "r²SCAN+rVV10": [-0.14, 0.68, 5.9, 7.2, 8.0], "optB88-vdW": [-0.2, 0.61, 6.7, 7.8, 8.6], "RPBE": [-0.13, 0.77, 4.9, 6.4, 7.4], "bonds_at_the_saddle": "Ru–C 3.32 Å", "log10_prefactor": 13.1}, {"step": "cyclo[CH2CHCHCHCHCH]* → C6H6* + H*", "rev-vdW-DF2": [-0.8, 0.26, 10.2, 10.6, 10.9], "r²SCAN+rVV10": [-0.92, 0.22, 10.6, 10.9, 11.1], "optB88-vdW": [-0.66, 0.37, 9.1, 9.7, 10.1], "RPBE": [-0.6, 0.42, 8.5, 9.2, 9.6], "bonds_at_the_saddle": "C–H 1.16 Å", "log10_prefactor": 12.9}, {"step": "C6H6* → cyclo[CCHCHCHCHCH]* + H*", "rev-vdW-DF2": [-0.06, 8.3, 9.2, 9.8], "r²SCAN+rVV10": [-0.11, 0.6, 8.0, 8.9, 9.6], "optB88-vdW": [-0.01, 0.61, 7.9, 8.8, 9.5], "RPBE": [-0.03, 0.61, 8.0, 8.9, 9.5], "bonds_at_the_saddle": "C–H 1.63 Å", "log10_prefactor": 14.2}, {"step": "cyclo[CCHCHCHCHCH]* → cyclo[CCCHCHCHCH]* + H*", "times": "2", "rev-vdW-DF2": [-0.23, 0.48, 9.3, 10.0, 10.5], "r²SCAN+rVV10": [-0.28, 0.5, 9.0, 9.8, 10.3], "optB88-vdW": [-0.19, 0.51, 9.0, 9.8, 10.3], "RPBE": [-0.21, 0.5, 9.1, 9.8, 10.4], "bonds_at_the_saddle": "C–H 1.63 Å", "log10_prefactor": 14.2}, {"step": "cyclo[CCCHCHCHCH]* → CCHCHCHCHC*", "times": "2", "rev-vdW-DF2": [-0.62, 1.28, 0.5, 2.8, 4.4], "r²SCAN+rVV10": [-0.77, 1.32, 0.1, 2.5, 4.1], "optB88-vdW": [-0.43, 1.34, -0.1, 2.3, 4.0], "RPBE": [-0.54, 1.31, 0.2, 2.6, 4.2], "bonds_at_the_saddle": "C–C 1.86 Å", "log10_prefactor": 14.1}, {"step": "CCHCHCHCHC* → CCHCHCCHC* + H*", "times": "2", "rev-vdW-DF2": [-0.48, 0.25, 11.5, 11.8, 12.0], "r²SCAN+rVV10": [-0.53, 0.26, 11.4, 11.7, 12.0], "optB88-vdW": [-0.44, 0.28, 11.1, 11.5, 11.8], "RPBE": [-0.46, 0.27, 11.3, 11.7, 11.9], "bonds_at_the_saddle": "C–H 1.56 Å", "log10_prefactor": 14.0}, {"step": "CCHCHCCHC* → CHCCHCHC* + C*", "times": "2", "rev-vdW-DF2": [-0.06, 1.31, -0.1, 2.3, 4.0], "r²SCAN+rVV10": [-0.14, 1.35, -0.5, 2.0, 3.7], "optB88-vdW": [0.0, 1.32, -0.2, 2.2, 3.9], "RPBE": [-0.02, 1.3, 0.0, 2.4, 4.1], "bonds_at_the_saddle": "C–C 1.96 Å", "log10_prefactor": 13.9}, {"step": "CHCCHCHC* → CCHCHC* + CH*", "times": "2", "rev-vdW-DF2": [-1.01, 7.2, 8.2, 9.0], "r²SCAN+rVV10": [-1.15, 0.56, 7.3, 8.3, 9.0], "optB88-vdW": [-0.9, 0.65, 6.3, 7.5, 8.3], "RPBE": [-0.92, 0.62, 6.7, 7.8, 8.5], "bonds_at_the_saddle": "C–C 1.89 Å", "log10_prefactor": 13.2}, {"step": "CH* + C* → CHC*", "times": "2", "rev-vdW-DF2": [1.05, 1.58, -3.8, -0.8, 1.3], "r²SCAN+rVV10": [1.2, 1.72, -5.2, -2.0, 0.2], "optB88-vdW": [0.97, 1.55, -3.5, -0.6, 1.4], "RPBE": [0.96, 1.52, -3.1, -0.3, 1.7], "bonds_at_the_saddle": "C–C 1.92 Å", "log10_prefactor": 13.1}, {"step": "2 CHC* → CCHCHC*", "rev-vdW-DF2": [-0.2, 1.27, -0.8, 1.6, 3.3], "r²SCAN+rVV10": [-0.11, 1.41, -2.3, 0.4, 2.2], "optB88-vdW": [-0.28, 1.22, -0.3, 2.0, 3.6], "RPBE": [-0.21, 1.32, -1.3, 1.1, 2.9], "bonds_at_the_saddle": "C–C 2.02 Å", "log10_prefactor": 12.8}, {"step": "2 H* → H2*, with no saddle by assumption", "times": "4", "note": "Many starts of H2* fell apart as they relaxed on the learned potential PET-MAD, so the simulation lets it split and rejoin with no saddle, beside any path that has one. DFT didn't test that.", "reaction_energy_eV": {"rev-vdW-DF2": 0.81, "r²SCAN+rVV10": 0.92, "optB88-vdW": 0.74, "RPBE": 0.74}}, {"step": "H2* → H2(g)", "times": "4", "rev-vdW-DF2": [0.53, 0.53, 9.0, 9.9, 10.5], "r²SCAN+rVV10": [0.68, 0.68, 7.4, 8.6, 9.4], "optB88-vdW": [0.47, 0.47, 9.6, 10.4, 10.9], "RPBE": [0.32, 0.32, 11.3, 11.8, 12.1], "log10_prefactor": 14.6}, {"step": "Ru* → Ru(s)", "reaction_energy_eV": {"rev-vdW-DF2": -0.82, "r²SCAN+rVV10": -0.86, "optB88-vdW": -0.75, "RPBE": -0.7}}]}, {"dose": "N2H4", "sum": "3 CCHCHC* + 6 N2H4(g) → 12 HCN(g) + 9 H2(g)", "steps": [{"step": "CCHCHC* → 2 CHC*", "times": "3", "rev-vdW-DF2": [0.2, 1.47, -1.1, 1.5, 3.4], "r²SCAN+rVV10": [0.11, 1.52, -1.6, 1.1, 3.0], "optB88-vdW": [0.28, 1.5, -1.4, 1.2, 3.1], "RPBE": [0.21, 1.53, -1.7, 1.0, 2.9], "bonds_at_the_saddle": "C–C 2.02 Å", "log10_prefactor": 14.5}, {"step": "N2H4(g) → N2H4*", "times": "6", "rev-vdW-DF2": [-1.83, 0.0, 5.2, 5.1, 5.1], "r²SCAN+rVV10": [-2.01, 0.0, 5.2, 5.1, 5.1], "optB88-vdW": [-1.8, 0.0, 5.2, 5.1, 5.1], "RPBE": [-0.96, 0.0, 5.2, 5.1, 5.1]}, {"step": "N2H4* → 2 NH2*", "times": "6", "rev-vdW-DF2": [-2.09, 0.37, 10.0, 10.5, 10.9], "r²SCAN+rVV10": [-2.21, 0.44, 9.2, 9.9, 10.4], "optB88-vdW": [-2.13, 0.34, 10.2, 10.8, 11.1], "RPBE": [-2.0, 0.43, 9.3, 10.0, 10.5], "bonds_at_the_saddle": "N–N 1.82 Å", "log10_prefactor": 13.8}, {"step": "CHC* → CH* + C*", "times": "6", "rev-vdW-DF2": [-1.05, 0.52, 7.7, 8.6, 9.2], "r²SCAN+rVV10": [-1.2, 0.52, 7.7, 8.6, 9.2], "optB88-vdW": [-0.97, 0.58, 7.0, 8.1, 8.8], "RPBE": [-0.96, 0.55, 7.3, 8.3, 9.0], "bonds_at_the_saddle": "C–C 1.92 Å", "log10_prefactor": 13.2}, {"step": "NH2* → NH* + H*", "times": "12", "rev-vdW-DF2": [-0.64, 0.71, 7.3, 8.4, 9.1], "r²SCAN+rVV10": [-0.74, 0.71, 7.3, 8.3, 9.1], "optB88-vdW": [-0.54, 0.81, 6.3, 7.5, 8.4], "RPBE": [-0.46, 0.83, 6.0, 7.3, 8.2], "bonds_at_the_saddle": "N–H 1.40 Å", "log10_prefactor": 14.6}, {"step": "CH* → C* + H*", "times": "6", "rev-vdW-DF2": [-0.12, 0.9, 5.1, 6.6, 7.6], "r²SCAN+rVV10": [-0.23, 0.88, 5.3, 6.8, 7.8], "optB88-vdW": [-0.03, 1.01, 4.0, 5.7, 6.8], "RPBE": [-0.03, 0.97, 4.4, 6.0, 7.1], "bonds_at_the_saddle": "C–H 1.47 Å", "log10_prefactor": 14.5}, {"step": "NH* → H* + N*", "times": "12", "rev-vdW-DF2": [-0.03, 1.23, 1.7, 3.8, 5.2], "r²SCAN+rVV10": [-0.09, 1.28, 1.2, 3.3, 4.8], "optB88-vdW": [0.03, 1.25, 1.4, 3.5, 5.0], "RPBE": [-0.01, 1.16, 2.4, 4.4, 5.7], "bonds_at_the_saddle": "N–H 1.52 Å", "log10_prefactor": 14.5}, {"step": "C* + N* → CN*", "times": "12", "rev-vdW-DF2": [0.94, 2.12, -9.3, -5.4, -2.7], "r²SCAN+rVV10": [1.04, 2.25, -10.7, -6.6, -3.6], "optB88-vdW": [0.81, 2.11, -9.2, -5.3, -2.6], "RPBE": [0.79, 2.06, -8.7, -4.9, -2.2], "bonds_at_the_saddle": "C–N 1.76 Å", "log10_prefactor": 13.2}, {"step": "CN* + H* → HCN*", "times": "12", "rev-vdW-DF2": [0.34, 0.84, 4.1, 5.6, 6.8], "r²SCAN+rVV10": [0.49, 0.92, 3.2, 5.0, 6.2], "optB88-vdW": [0.28, 0.84, 4.1, 5.7, 6.8], "RPBE": [0.34, 0.85, 4.0, 5.6, 6.7], "bonds_at_the_saddle": "C–H 1.44 Å", "log10_prefactor": 13.0}, {"step": "HCN* → HCN(g)", "times": "12", "rev-vdW-DF2": [2.44, 2.44, -8.7, -4.2, -1.1], "r²SCAN+rVV10": [2.66, 2.66, -11.1, -6.2, -2.8], "optB88-vdW": [2.3, 2.3, -7.2, -3.0, 0.0], "RPBE": [1.6, 1.6, 0.3, 3.2, 5.2], "log10_prefactor": 17.2}, {"step": "2 H* → H2*, with no saddle by assumption", "times": "9", "values": "as above"}, {"step": "H2* → H2(g)", "times": "9", "values": "as above"}]}]}, "competing_reactions": {"fastest_steps_of_each_reactant_and_ligand": {"Ru(C6H6)(chd)*": [{"step": "Ru(C6H6)(chd)* → Ru(cyclo[CCHCHCHCHCH])(chd)* + H*", "values": "as above"}, {"step": "Ru(C6H6)(chd)* → Ru(chd)* + C6H6*", "note": "Its top isn't a converged saddle, but is held where a learned potential's was. In DFT further bonds parted beyond its top.", "rev-vdW-DF2": [-3.29, 0.61, 8.0, 8.8, 9.4], "r²SCAN+rVV10": [-3.58, 0.59, 8.2, 9.0, 9.5], "optB88-vdW": [-3.18, 0.69, 7.0, 8.0, 8.7], "RPBE": [-2.12, 1.07, 3.0, 4.7, 5.9], "log10_prefactor": 14.1}, {"step": "Ru(C6H6)(chd)* → Ru(cyclo[CH2CHCHCHCHCH])(C6H6)* + H*", "rev-vdW-DF2": [-3.57, 0.82, 6.2, 7.4, 8.3], "r²SCAN+rVV10": [-3.92, 0.8, 6.4, 7.6, 8.4], "optB88-vdW": [-3.38, 0.89, 5.4, 6.8, 7.7], "RPBE": [-2.15, 1.04, 3.8, 5.4, 6.6], "bonds_at_the_saddle": "C–H 1.44 Å", "log10_prefactor": 14.6}, {"step": "Ru(C6H6)(chd)* → Ru(C6H6)(chd)(g)", "rev-vdW-DF2": [1.96, 1.96, -2.5, 1.1, 3.5], "r²SCAN+rVV10": [2.35, 2.35, -6.7, -2.4, 0.6], "optB88-vdW": [1.88, 1.88, -1.7, 1.7, 4.1], "RPBE": [0.14, 0.14, 13.0, 13.1, 13.1], "log10_prefactor": 18.3}], "N2H4*": [{"step": "N2H4* → 2 NH2*", "values": "as above"}, {"step": "N2H4* → NH2NH* + H*", "rev-vdW-DF2": [-0.89, 0.73, 7.2, 8.2, 8.9], "r²SCAN+rVV10": [-1.0, 0.77, 6.7, 7.8, 8.6], "optB88-vdW": [-0.81, 0.78, 6.6, 7.8, 8.5], "RPBE": [-0.71, 0.85, 5.9, 7.2, 8.1], "bonds_at_the_saddle": "N–H 1.46 Å", "log10_prefactor": 14.6}, {"step": "N2H4* → N2H4(g)", "rev-vdW-DF2": [1.83, 1.83, -1.5, 1.7, 3.9], "r²SCAN+rVV10": [2.01, 2.01, -3.4, 0.1, 2.6], "optB88-vdW": [1.8, 1.8, -1.2, 2.0, 4.2], "RPBE": [0.96, 0.96, 7.7, 9.3, 10.4], "log10_prefactor": 17.8}], "chd*": [{"step": "chd* → cyclo[CH2CHCHCHCHCH]* + H*", "rev-vdW-DF2": [-0.67, 0.0, 13.0, 13.1, 13.1], "r²SCAN+rVV10": [-0.71, 0.03, 13.0, 13.1, 13.1], "optB88-vdW": [-0.68, 0.0, 13.0, 13.1, 13.1], "RPBE": [-0.65, 0.0, 13.0, 13.1, 13.1], "bonds_at_the_saddle": "C–H 1.39 Å", "log10_prefactor": 13.1}, {"step": "chd* → chd(g)", "rev-vdW-DF2": [2.73, 2.73, -10.9, -5.7, -2.2], "r²SCAN+rVV10": [3.18, 3.18, -15.7, -9.7, -5.5], "optB88-vdW": [2.5, 2.5, -8.4, -3.7, -0.4], "RPBE": [0.89, 0.89, 8.7, 10.4, 11.6], "log10_prefactor": 18.3}], "C6H6*": [{"step": "C6H6* → cyclo[CCHCHCHCHCH]* + H*", "values": "as above"}, {"step": "C6H6* → C6H6(g)", "rev-vdW-DF2": [2.67, 2.67, -11.5, -6.5, -3.0], "r²SCAN+rVV10": [3.08, 3.08, -15.8, -10.0, -6.0], "optB88-vdW": [2.39, 2.39, -8.5, -4.0, -0.9], "RPBE": [0.83, 0.83, 8.2, 9.7, 10.8], "log10_prefactor": 17.0}]}, "the_precursor_alone": {"about": "One dose and purge of the precursor on the clean face at 400 °C, in rev-vdW-DF2's simulation.", "gases_given_off_less_taken_up_per_nm2": {"H2(g)": 5.9, "Ru(C6H6)(chd)(g)": -1.5, "C6H6(g)": 0.31}, "left_on_each_nm2": {"CCHCHC*": 4.0, "C*": 0.49, "C2*": 0.16}, "one_of_its_routes": "Ru(C6H6)(chd)(g) → Ru(s) + 3 CCHCHC* + 4 H2(g)", "steps": [{"step": "Ru(C6H6)(chd)(g) → Ru(C6H6)(chd)*", "values": "as above"}, {"step": "Ru(C6H6)(chd)* → Ru(cyclo[CCHCHCHCHCH])(chd)* + H*", "values": "as above"}, {"step": "Ru(cyclo[CCHCHCHCHCH])(chd)* → Ru(chd)* + cyclo[CCHCHCHCHCH]*", "values": "as above"}, {"step": "Ru(chd)* → Ru(cyclo[CH2CHCHCHCHCH])* + H*", "values": "as above"}, {"step": "Ru(cyclo[CH2CHCHCHCHCH])* → Ru* + cyclo[CH2CHCHCHCHCH]*", "values": "as above"}, {"step": "cyclo[CH2CHCHCHCHCH]* → C6H6* + H*", "values": "as above"}, {"step": "C6H6* → cyclo[CCHCHCHCHCH]* + H*", "values": "as above"}, {"step": "cyclo[CCHCHCHCHCH]* → cyclo[CCCHCHCHCH]* + H*", "times": "2", "values": "as above"}, {"step": "cyclo[CCCHCHCHCH]* → CCHCHCHCHC*", "times": "2", "values": "as above"}, {"step": "CCHCHCHCHC* → CCHCHCCHC* + H*", "times": "2", "values": "as above"}, {"step": "CCHCHCCHC* → CHCCHCHC* + C*", "times": "2", "values": "as above"}, {"step": "CHCCHCHC* → CCHCHC* + CH*", "times": "2", "values": "as above"}, {"step": "CH* + C* → CHC*", "times": "2", "values": "as above"}, {"step": "2 CHC* → CCHCHC*", "values": "as above"}, {"step": "2 H* → H2*, with no saddle by assumption", "times": "4", "values": "as above"}, {"step": "H2* → H2(g)", "times": "4", "values": "as above"}, {"step": "Ru* → Ru(s)", "values": "as above"}]}, "by_thermodynamics": {"about": "Each reactant's most favourable overall reaction by itself or with the film, whatever its rate, among the calculated solids and this network's gases, by rev-vdW-DF2's free energy at 300 °C.", "Ru(C6H6)(chd)": {"reaction": "Ru(C6H6)(chd)(g) → Ru(s) + 17/2 C(s) + 7/2 CH4(g)", "electronic energy, and free energy at 200, 300 and 400 °C with each gas at 1 bar, in eV": {"rev-vdW-DF2": [-5.39, -7.0, -7.3, -7.58], "r²SCAN+rVV10": [-5.57, -7.17, -7.47, -7.75], "optB88-vdW": [-5.54, -7.15, -7.45, -7.73], "RPBE": [-4.44, -6.05, -6.35, -6.63]}, "agreement": "The functionals agree on the sign at 300 °C, where they differ by up to 1.12 eV, or 16% of its mean size."}, "N2H4": {"reaction": "N2H4(g) → 2 H2(g) + N2(g)", "electronic energy, and free energy at 200, 300 and 400 °C with each gas at 1 bar, in eV": {"rev-vdW-DF2": [-0.21, -1.88, -2.13, -2.38], "r²SCAN+rVV10": [-0.06, -1.73, -1.98, -2.23], "optB88-vdW": [-0.34, -2.0, -2.25, -2.51], "RPBE": [-0.4, -2.07, -2.32, -2.57]}, "agreement": "The functionals agree on the sign at 300 °C, where they differ by up to 0.34 eV, or 16% of its mean size."}}, "decomposition_in_the_gas": {"method": "Single points in Gaussian bases in our DFT code, on PBE0-D3(BJ) structures, for the single steps that a search with the learned potential OrbMol-v2 found likeliest. Saddles have transition-state theory's rates, and bonds that break without one a ceiling, from rejoining at every collision. The rates are for 10 Pa of the vapour in 100 Pa of N2, and are forward ones alone, so less is lost where the products rejoin. Surfaces, chains and routes of several steps aren't counted, and can be far faster. Against 5 measured rates of silanes' and aluminium alkyls' eliminations at high pressure, the rates were off by a mean factor of 18.1 in ωB97M-V, 19.8 in PBE0-D3(BJ) and 86.0 in r²SCAN-D4. As free-energy barriers, in ωB97M-V, 8 differences between them of over 0.2 eV (0.68 on average) were 29% off, and 100% had the right sign. So ωB97M-V missed our pass mark (tenfold, with differences under 50% off and 85% right in sign). No transition metal's rate was checked, nor the slowing at low pressure. These rates aren't in the simulation.", "Ru(C6H6)(chd)": {"fastest_at_400_°C": "Ru(C6H6)(chd) → Ru(chd) + C6H6", "doubts": ["A cyclic diene can pass its hydrogens to the metal and on to another ligand, or lose them as H2, in several steps, which the total lacks.", "Some of these results are doubtful; see the notes after them."], "log10 of a ceiling on the calculated channels' forward rate per second at 200, 300 and 400 °C": {"ωB97M-V": [-14.0, -8.3, -4.3], "PBE0-D3(BJ)": [-14.0, -8.3, -4.3], "r²SCAN-D4": [-15.0, -9.1, -5.0], "ωB97M(2)": [-20.2, -13.4, -8.6], "CCSD(T)": [-17.6, -11.3, -6.8]}, "notes_on_the_results": {"doubts": ["ωB97M-V's energy of Ru(C6H6)(chd) → Ru(chd) + C6H6 is 33 kJ/mol below CCSD(T)'s 338 (both electronic), so the main value is unsure.", "The energy of Ru(C6H6)(chd) → Ru(chd) + C6H6 by ωB97M(2) lies 47 kJ/mol outside the other functionals' 305 to 314 (all electronic). Either side may be wrong."]}}, "N2H4": {"fastest_at_400_°C": "N2H4 → 2 NH2", "doubts": ["The total lacks N2H4 → NHNH + H2, which has no rate but may be faster."], "log10 of a ceiling on the calculated channels' forward rate per second at 200, 300 and 400 °C": {"ωB97M-V": [-16.7, -11.6, -8.0], "PBE0-D3(BJ)": [-16.1, -11.1, -7.6], "r²SCAN-D4": [-13.5, -9.0, -5.9], "ωB97M(2)": [-16.8, -11.7, -8.1], "CCSD(T)": [-15.6, -10.7, -7.3]}}}}, "simulated_growth": {"about": "Simulated every 25 °C. Growth is the metal's atoms a nm² in the last cycle, and counts from 0.15. It's unlimited, as in chemical vapour deposition, if it's over 30 or if a dose of the precursor by itself still deposits over a quarter as much after 200 to 1,900 s of it, on the shared steps, which lack any traps or routes that this cycle's add. That deposit may then still be changing, by tenfold or more. What one reactant deposits otherwise is named at about that share, and etching is a net loss of the metal. Such rates assume an endless supply of gas. Self-limited growth needn't be saturated, since the cycle may clear the residues that stop a reactant by itself. A window is where growth is self-limited, the metal's share of the deposit is within 9 at.% of the film's, the precursor doesn't go on depositing with its residues, and no foreign solid is named. One is named only if it's favoured at the end of every dose (in unlimited growth, of the precursor's), among the elements and the incomplete set of compounds, nearly all binary, that were calculated. The face also has to hold over one atom a nm² of each of its foreign elements, even if only in whole ligands, so a solid may be favoured within a window too. Of several, the one that gains most for each of its atoms is named, though another may be more stable. Where the cycles swing, and no solid passes that test in all of them, one that passes it in over half of them is named. Wherever growth passed those tests as self-limited, up to five cycles were also run with the precursor's dose 100 times as long, and likewise with that of any co-reactant with Al or Zn. The precursor's part of a deposit is its metal, and that co-reactant's is all the rest. Unless that part was then under 4.5 atoms a nm², or under 7.5 times the usual growth, whole runs followed with the dose 10 and 100 times as long, and one that swings gives its mean. A rise from one length to the next is steep if each usual dose's length adds over 0.15 atoms a nm², and over a quarter of the usual growth. Growth doesn't count as self-limited where that part passes 45 atoms a nm² (80 for the precursor on a metal, with a co-reactant of Si or B, or with one of Al or Zn where the precursor alone deposits under 0.15) with or after a steep rise, even if it then levels off. Where the hundredfold dose gave under 45, but over 13.5 and over 22.5 times the usual growth, a dose 1,000 times as long was run too, which counts only if its own rise is steep. All those runs start from the clean face, which a longer dose can poison sooner, so a rise can be missed. The amounts are given up to 400 °C, and not for the further runs. All four functionals put every checked deposition from a halide, a carbonyl or RuO4 too far uphill, by about half of its enthalpy's mean size, so a lack of growth, or etching, may be false even where they agree.", "doubt": "At 50 °C in rev-vdW-DF2 the deposit rises in step with the precursor's dose, though the precursor alone deposits almost nothing. That run has only the shared steps, and may crowd the precursor's own O, N or Si differently, so either result may be false. The precursor's carbon has no sink in the model's main runs, so any that stays shuts the face, and limits the growth by assumption. A lack of deposition by the precursor alone, or a window's upper end, is therefore no sign that it's stable. In the other limit, if its carbon can also become graphite with no barrier, which may be too easy, the precursor alone first goes on depositing at 325 °C in rev-vdW-DF2. Only bare C atoms and chains become graphite, so any other fragments can jam the face, and delay that by over 100 K. Growth counts as self-limited at 400 to 650 °C in r²SCAN+rVV10, though it's unlimited at a lower temperature. Only thresholds tell the two apart, so it may still rise in step with the dose. At 375 °C in r²SCAN+rVV10 the cycles don't settle, but swing, and their mean is given. Such swings need the model's uniform layer, and may not be real. Whether rev-vdW-DF2 has a window rests on which adsorbates are assumed to crowd each other.", "rev-vdW-DF2": {"outcomes": {"50 °C": "growth, with solid C favoured; the deposit rises steeply with a longer dose of Ru(C6H6)(chd), to several layers", "75 to 275 °C": "no growth of Ru, with solid C favoured", "300 to 325 °C": "self-limited growth, with solid C favoured", "350 to 650 °C": "self-limited growth"}, "°C": [100, 150, 200, 250, 300, 350, 400], "Ru in a cycle": [0.028, 0.0081, 0, 0, 0.42, 1.5, 1.6], "Ru from the precursor alone, with no sink for its carbon": [0.028, 0.0064, 0, 0, 0, 0, 0], "Ru from the precursor alone, if its residues can form solids, and its carbon graphite, with no barrier": [0.028, 0.0064, 0, 0, 0.039, 2.9, 6.9], "atoms a nm² in a cycle with longer doses of Ru(C6H6)(chd)": {"50 °C, where a longer dose's amounts are still changing": {"times as long": [1, 10, 100], "Ru": [0.33, 5.1, 59]}}, "still_changing_in_the_last_cycle": "50 to 100 and 175 °C", "earlier_cycles_that_did_grow_where_the_last_doesn't,_if_ten_or_more": {"75 °C": 94, "100 °C": 20}, "C left in broken ligands by its first dose": [15, 15, 15, 15, 16, 17, 17]}, "r²SCAN+rVV10": {"outcomes": {"50 °C": "self-limited growth, with solid C favoured", "75 to 125 °C": "unlimited growth, with solid C favoured", "150 to 375 °C": "no growth of Ru, with solid C favoured", "400 to 650 °C": "self-limited growth"}, "°C": [100, 150, 200, 250, 300, 350, 400], "Ru in a cycle": [0.46, 0.14, 0, 0, 0, 0.0079, 1.7], "Ru from the precursor alone, with no sink for its carbon": [0.99, 0.0065, 0, 0, 0, 0, 0], "Ru from the precursor alone, if its residues can form solids, and its carbon graphite, with no barrier": [1.0, 0.008, 0, 0, 0.01, 0.27, 3.6], "still_changing_in_the_last_cycle": "100 and 150 to 175 °C", "earlier_cycles_that_did_grow_where_the_last_doesn't,_if_ten_or_more": {"150 °C": 84, "175 °C": 26}, "where_the_layer_swings_from_cycle_to_cycle_so_that_the_last_ones'_mean_is_given": "375 °C", "C left in broken ligands by its first dose": [15, 15, 15, 17, 17, 18, 18]}, "optB88-vdW": {"outcomes": {"50 to 275 °C": "no growth of Ru, with solid C favoured", "300 to 325 °C": "self-limited growth, with solid C favoured", "350 to 650 °C": "self-limited growth"}, "°C": [100, 150, 200, 250, 300, 350, 400], "Ru in a cycle": [0.04, 0, 0, 0, 0.43, 1.1, 0.89], "Ru from the precursor alone, with no sink for its carbon": [0.0075, 0, 0, 0, 0, 0, 0], "Ru from the precursor alone, if its residues can form solids, and its carbon graphite, with no barrier": [0.0075, 0, 0, 0.015, 1.1, 2.7, 7.9], "C left in broken ligands by its first dose": [15, 15, 15, 15, 15, 15, 15], "at_275_°C_where_the_cycles_give_no_growth": {"left_on_each_nm2": {"N*": 7.9, "CCHCHC*": 3.3, "CN*": 0.6, "C*": 0.3}, "most_limiting_step": "Ru(C6H6)(chd)* → Ru(chd)* + C6H6*, in the dose and purge of Ru(C6H6)(chd). Its barrier on the bare face is 0.69 eV. Made ten times faster both ways, it raises the growth a few cycles later from 0.14 to 0.23, the most of 30 tried that pile up no residue. Over the last 20 of 200 more cycles the mean growth is 0.22 with that haste, and 0.14 without."}}, "RPBE": {"outcomes": {"50 to 650 °C": "no growth of Ru"}, "°C": [100, 150, 200, 250, 300, 350, 400], "Ru in a cycle": [0, 0, 0, 0, 0, 0, 0], "Ru from the precursor alone, with no sink for its carbon": [0, 0, 0, 0, 0, 0, 0], "Ru from the precursor alone, if its residues can form solids, and its carbon graphite, with no barrier": [0, 0, 0, 0, 0, 0, 0], "C left in broken ligands by its first dose": [0, 0, 0, 0, 0, 0, 0], "at_400_°C_where_the_cycles_give_no_growth": {"left_on_each_nm2": {"N*": 4.1, "C*": 0.083}, "most_limiting_step": "Ru(C6H6)(chd)* → Ru(cyclo[CCHCHCHCHCH])(chd)* + H*, in the dose and purge of Ru(C6H6)(chd). Its barrier on the bare face is 0.90 eV. Made ten times faster both ways, it raises the growth a few cycles later from 0.00015 to 0.0014, the most of 35 tried that pile up no residue. Over the last 20 of 200 more cycles the mean growth is 0.00045 with that haste, and 0.00014 without."}}, "rev-vdW-DF2, if every adsorbate crowds every other": {"50 to 400 °C": "no growth of Ru, with solid C favoured", "425 °C": "self-limited growth, with solid C favoured", "450 to 650 °C": "self-limited growth"}}, "one_simulated_cycle": {"about": "Cycle 3 of rev-vdW-DF2's simulation at 375 °C, on each nm². Only the largest amounts are given.", "doses": [{"dose": "Ru(C6H6)(chd)", "gases_given_off_less_taken_up": {"H2(g)": 3.9, "Ru(C6H6)(chd)(g)": -1.6, "C6H6(g)": 1.1, "N2(g)": 0.38, "HCN(g)": 0.047}, "left_after_its_purge": {"N*": 4.8, "CCHCHC*": 4.0, "C*": 0.52, "C2*": 0.086}}, {"dose": "N2H4", "gases_given_off_less_taken_up": {"H2(g)": 39000, "N2H4(g)": -20000, "N2(g)": 20000, "HCN(g)": 12}, "left_after_its_purge": {"N*": 5.6, "C*": 4.0}}]}, "simulated_window_up_to_400_°C": {"rev-vdW-DF2": "350 to 400 °C", "r²SCAN+rVV10": "400 °C", "optB88-vdW": "350 to 400 °C", "RPBE": "none", "agreement": "The functionals disagree on whether there is one.", "rev-vdW-DF2, if every adsorbate crowds every other": "none", "what the precursor's own deposition leaves of each window if its carbon can also become graphite with no barrier": {"rev-vdW-DF2": "none", "r²SCAN+rVV10": "none", "optB88-vdW": "none"}, "caveat": "Within rev-vdW-DF2's window, a long dose of the precursor by itself favours solid C. It might go on decomposing on that solid, which the model can't show, so a real window may end far lower.", "solids_within_a_cycle": "At 375 °C rev-vdW-DF2 favours solid C after Ru(C6H6)(chd), by 0.54 eV an atom. The model keeps such atoms on top, for another dose to remove, so a real film may be less pure, or that solid.", "self-limited growth, without the window's other conditions": {"rev-vdW-DF2": "300 to 400 °C", "r²SCAN+rVV10": "50 and 400 °C", "optB88-vdW": "300 to 400 °C", "RPBE": "none"}}}